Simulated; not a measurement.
{"material": "Fe₄Al₁₃ with Ag on 3 of 8 Fe sites and In on 10 of 26 Al sites", "family": "alloyed compounds of solder joints and wire bonds", "design": {"compound": "Fe4Al13", "pad_additive": "Ag", "pad_percent": 40, "solder_additive": "In", "solder_percent": 40}, "method": "r²SCAN with PAW at 550 eV and 0.25 eV of Methfessel–Paxton smearing, on a k-mesh that stands for a block about 54 Å wide (80 Å for cells of up to eight atoms). The cell and atoms are relaxed within their starting symmetry, from a measured structure or a listed one that a learned potential may have relaxed. Additives sit where the learned potential PET-MAD, by relaxing candidates, finds them lowest. The elements and rivals were relaxed beforehand in the same way. Where a crystal has no moments and its bands overlap by under 0.4 eV, its gap is given too, in r²SCAN and HSE06, without spin–orbit coupling.", "check_against_measurements": {"summary": "For plain compounds the change of volume passed its check against diffraction, where differences between two missed by 1.6 percentage points (root mean square, 106 crystals), or 2.1 for those of Fe and Co (19). So did an additive's effect on it in alloys without Fe or Co, missing by 0.8 in 10 series. The heat was compared with calorimetry on 52 crystals, and on 11 additions, whose effects it missed by 3.7 kJ for each mole of atoms, against a bar of 2.5, and the energy above rivals is unchecked.", "properties": {"change of volume": {"bar": "missed, with an error in an additive's effect of 1.01 percentage points in alloys with Fe or Co, the only ones that missed, against a bar of 1 and 1.7 for predicting no change", "least_change_taken_as_resolved": "2.2 percentage points"}, "heat of reaction": {"bar": "missed, with an error in a change of 11 kJ for each mole of atoms, against a bar of 8 and 27 for predicting no change", "least_change_taken_as_resolved": "11.1 kJ/mol of atoms"}}}, "no_result": "The electrons did not reach self-consistency.", "run_times": ["search of arrangements with the learned potential PET-MAD (34 atoms): 1,091 s on 16 vCPUs (Intel Xeon).", "r²SCAN relaxation of the cell (34 atoms): 4,806 s on 16 vCPUs (Intel Xeon).", "r²SCAN relaxation of the cell, 3 runs (34 atoms): 5,151 to 5,527 s each on 60 vCPUs (Intel Xeon).", "r²SCAN relaxation of the cell, with no result: 13,455 s on 60 vCPUs (Intel Xeon)."]}